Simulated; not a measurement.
{"formula": "Mg2NbMoO6", "space_group": "R3", "property": "effective masses", "method": {"name": "r²SCAN+U without spin–orbit coupling or phonons, as the bare bands' conductivity masses, averaged over each edge's carriers at 300 K", "program": "Our DFT code and BoltzTraP2 26.3.1"}, "notes": ["A carrier's mass is the harmonic mean over directions.", "The distance to the next band is the least at one k-point, among the states within 0.1 eV of the edge.", "The moments are held in their order, which a real crystal may have lost at 300 K. Another order, even of nearly the same energy, can halve or double a heavy mass.", "These masses can depend strongly on the U, and with the same U two codes differed by a quarter in one of our tests. Real carriers in such a crystal may hop as small polarons, which are left out.", "The remaining notes are on the crystal's structure and ground state.", "In r²SCAN+U, our DFT code puts Mo₂O₃, of which our lists have no measured sample, 0.2 eV per Mo below a mixture of Mo and MoO₂, with the metal at its fitted energy. VASP, whose U acts on other orbitals, puts it 0.1 eV above. So the energy of a reaction in which trivalent Mo changes its valence is unsure by a few tenths of an eV per Mo, which can bear on the energy above the hull.", "The gap in r²SCAN+U may be too narrow, but a U on Mo or W can also open a gap in a crystal that is really a metal.", "r²SCAN+U can choose the wrong magnetic order, or give one to a crystal that really has none."], "caution": "Some of these results are doubtful; see the notes after them.", "structure": {"cell": {"a": 5.221, "c": 14.099}, "sites": [["Mg", "3a", 0, 0, 0], ["Mg", "3a", 0, 0, 0.4951], ["Nb", "3a", 0, 0, 0.2046], ["Mo", "3a", 0, 0, 0.7033], ["O", "9b", 0.0283, 0.3408, 0.2715], ["O", "9b", 0.0401, 0.6699, 0.7758]], "relaxed_in": "r²SCAN+U (U = 2.7 eV on Mo)", "starting_structure": "a calculated one from the Alexandria database"}, "values": {"electron_mass_mₑ": 6.3, "electron_masses_by_direction_mₑ": {"in the ab plane": 8.5, "along c": 4.2}, "electron_density_of_states_mass_mₑ": 20, "effective_density_of_conduction_states_at_300_K_per_cm3": 2.2e+21, "distance_to_the_next_conduction_band_of_its_spin_eV": 0.02, "hole_mass_mₑ": 16, "hole_masses_by_direction_mₑ": {"in the ab plane": 14, "along c": 27}, "hole_density_of_states_mass_mₑ": 22, "effective_density_of_valence_states_at_300_K_per_cm3": 2.6e+21, "distance_to_the_next_valence_band_of_its_spin_eV": 0.01}, "ground_state": {"method": "r²SCAN+U", "program": "our DFT code", "energy_above_hull_meV_per_atom": 30, "magnetic_order": "antiferromagnetic"}, "notes_on_the_results": {"notes": ["The magnetic cell is twice as large as the crystal's primitive cell. That folds the bands, so the next band can be the same one, brought from another wavevector."], "on_the_method": {"known_error": "We have no test on magnets or on bands as narrow as its electrons' and holes', whose masses depend strongly on the functional and the U, and whose real carriers often hop as small polarons."}}, "run_times": {"this_property": ["Our DFT code, r²SCAN+U single point with band energies, 7 runs (20 atoms, 196 k-points, spin-polarised): from 12 s (bands at 1 k-point) to 99 s (bands at 320 k-points) on 16 vCPUs (AMD EPYC), summing to 6.3 min.", "BoltzTraP2, band interpolation and Boltzmann transport (20 atoms, 16 bands, 629 irreducible k-points): 34 s on 4 vCPUs (Intel Xeon).", "Together these used 1.7 vCPU-hours."]}}